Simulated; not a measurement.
{"material": "amorphous SiO₂/largely crystalline HfO₂ with an oxide layer of Nd", "family": "dipole layers between amorphous silica and largely crystalline hafnia", "design": {"dopant": "Nd", "codopant": null, "share": 50}, "added_cations_1e14_per_cm2": {"Nd": 7.26}, "method": "Learned potentials made this structure. NEP89 quenched the two films, and PET-MAD relaxed them, and then, with every mass set to 25 u, melted the middle of the stack at 5000 K, held it at 3200 K for 4.5 ps, cooled it to 1400 K in 9 ps and then to 100 K, and relaxed it. r²SCAN in our DFT code at 500 eV (PAW, Γ point, dipole correction) then relaxed it for up to 12 steps, towards 0.12 eV/Å. Atoms tagged 0 stayed where the potentials put them, and those tagged 2 moved as one body. The undoped stacks' and crystalline oxides' values were calculated beforehand in our DFT code, with the same PAW files. A threshold shift is the vacuum step of a blank, which is the same stack with a layer of HfO₂, less this stack's. The learned potential is poor for open 4f shells, so it melted La in place of Nd, and only the DFT relaxation tells the two apart. There Nd is trivalent, with its 4f electrons held in the core, so their levels are left out of the gap.", "check_against_measurements": "This method missed its check: for six elements, differences between mean shifts were 0.32 V off, where 0.25 was allowed and predicting no change gives 0.44. That supports a large change's direction, and not its size. The other quantities are unchecked. No measured shift was compared for Nd.", "limits": "There is no silicon channel, gate metal or fixed charge, and the layer was put at the interface by hand. The potentials have no explicit long-range electrostatics. PET-MAD's energies favour large dipoles more than r²SCAN's do, so it probably exaggerates differences between layers. The slab's free faces can set its gap. The melt's height is fixed by an assumed volume for each oxide, which the added thickness mostly repeats.", "note": "This is one small glass. Its step scatters from glass to glass by 0.6 to 1.2 V, depending on the layer, so only the mean of many is a prediction. A state's shares are as our DFT code divides it among the atoms, and another division would give other shares.", "caution": "Some of these results are doubtful; see the notes after them.", "zero_of_the_shifts": "The blank only adds HfO₂ to HfO₂, which should shift nothing, yet its vacuum step lies 0.26 ± 0.05 V from that of the stack with no layer, for an unknown cause. So the zero of these shifts is unsure by about that much, and those from the blank were mostly more negative than the measured ones.", "threshold_shift_of_all_cells_V": {"mean": -0.508, "standard_error": 0.069, "cells": 127, "mean_from_the_stack_with_no_layer": -0.242}, "r2SCAN": {"vacuum_step_hafnia_less_silica_eV": -0.692, "slab_gap_eV": 4.097, "highest_filled_state_shares": {"O": 0.94, "Si": 0.0, "Hf": 0.05, "Nd": 0.01}, "lowest_empty_state_shares": {"O": 0.56, "Si": 0.06, "Hf": 0.06, "Nd": 0.32}, "threshold_shift_V": -0.674, "largest_force_left_eV_per_angstrom": 0.07, "dopants": {"Nd": {"effective_coordination_number": 5.75, "oxygen_bond_angstrom": 2.393, "share_of_its_oxygens_on_Si": 0.53, "share_of_its_oxygens_on_Hf": 0.62}}, "Si_O_Si_bridges": 40, "oxygens_on_one_Si": 16, "O_O_bonds": 0}, "structure_from_the_learned_potentials": {"cell_angstrom": [10.5, 10.5, 30.0], "elements": "O O O O O Si Si O Si Si Si Si O O O O O O Si O O O Si O Si Si O Si Si O O O O O O Si O O O O Si O O O O Si Si Si O O O Si Si Si O O O O O O O Si O O O Si O O Si Si O O Hf O O O Hf Hf O O O O Hf O O Hf O O Hf O Hf O O O Hf O O O O O Hf Hf O O O O O O O Hf O O O O O O O Hf Hf Hf Hf O O O O O Hf O O Hf Hf O O Hf Hf O O Hf Hf O Hf Hf O O O Nd O O Nd Nd O Nd Nd O O Nd Nd O O O O O Nd O", "tags": "00011101110100101100001110110011101000110001010010101100001001111000111112211211212111211122221112222112222221121112112221112222221211211211122111111111111111111111", "positions_angstrom": [[0.65, 7.372, 8.896], [7.923, 1.244, 9.125], [8.606, 9.774, 6.112], [1.006, 2.894, 17.029], [2.671, 10.025, 11.25], [7.48, 7.042, 10.256], [7.054, 9.508, 6.554], [7.296, 5.854, 11.365], [8.132, 2.844, 9.511], [6.147, 4.627, 11.226], [3.577, 5.791, 7.487], [3.285, 8.603, 11.751], [9.646, 9.429, 8.419], [1.666, 3.479, 5.56], [8.959, 7.745, 10.456], [0.365, 2.667, 7.658], [0.235, 3.966, 12.579], [3.343, 7.444, 10.635], [6.63, 6.561, 7.29], [2.725, 1.775, 7.181], [2.504, 6.864, 6.888], [7.392, 6.573, 8.734], [2.288, 2.589, 16.037], [1.03, 1.61, 11.448], [7.028, 0.647, 15.36], [6.426, 0.661, 8.862], [5.82, 0.234, 10.342], [10.207, 2.575, 11.837], [10.016, 9.482, 6.851], [9.395, 3.806, 5.787], [9.466, 2.951, 10.434], [8.343, 8.023, 14.789], [6.898, 5.467, 15.71], [0.58, 0.2, 6.668], [2.613, 3.916, 19.748], [1.262, 1.297, 7.671], [8.175, 3.65, 8.1], [7.003, 2.709, 5.861], [6.88, 3.419, 10.386], [5.063, 5.392, 10.271], [0.353, 3.848, 6.511], [1.536, 0.612, 9.1], [5.041, 6.431, 7.578], [9.776, 4.801, 14.877], [3.737, 4.37, 6.741], [2.495, 6.995, 14.279], [5.783, 1.675, 6.17], [3.136, 2.977, 6.176], [9.395, 1.711, 12.895], [4.432, 2.27, 5.443], [5.81, 10.235, 14.776], [7.929, 3.869, 6.513], [3.492, 5.811, 10.381], [1.361, 0.238, 10.638], [6.676, 9.743, 8.127], [6.801, 7.912, 6.385], [5.627, 1.62, 7.804], [6.175, 0.134, 5.728], [6.329, 8.15, 10.383], [0.434, 5.36, 7.128], [0.163, 8.031, 6.435], [10.142, 8.452, 9.596], [0.246, 9.5, 10.746], [5.421, 4.134, 12.557], [2.447, 8.08, 13.038], [0.928, 6.899, 7.341], [2.892, 5.455, 8.918], [7.207, 5.324, 6.403], [6.121, 9.444, 11.325], [0.069, 5.348, 13.541], [2.755, 4.984, 11.508], [1.692, 5.594, 13.937], [0.914, 8.078, 17.229], [1.555, 0.132, 22.544], [10.299, 8.237, 24.554], [6.811, 1.169, 20.815], [8.661, 10.284, 20.336], [3.302, 1.548, 23.028], [7.096, 2.24, 15.436], [8.34, 8.917, 18.667], [6.803, 0.179, 24.499], [2.664, 8.941, 17.843], [10.3, 6.797, 23.031], [1.732, 7.702, 15.49], [8.534, 0.075, 14.985], [6.763, 7.721, 19.049], [5.05, 7.912, 22.741], [1.656, 6.708, 18.753], [8.63, 5.416, 16.603], [7.928, 5.983, 18.518], [5.051, 9.385, 24.129], [8.562, 5.383, 22.545], [3.301, 0.179, 24.501], [8.548, 7.909, 22.743], [3.398, 7.766, 19.345], [4.964, 0.944, 18.764], [9.655, 7.123, 16.885], [6.797, 8.238, 24.557], [5.051, 2.663, 22.737], [6.803, 5.428, 24.5], [5.052, 4.134, 24.128], [1.482, 10.477, 20.518], [10.36, 1.384, 20.893], [10.304, 5.428, 24.504], [3.302, 5.43, 24.502], [3.302, 8.239, 24.555], [8.562, 0.132, 22.545], [1.554, 5.382, 22.545], [10.304, 0.177, 24.502], [10.425, 2.445, 18.814], [10.46, 9.325, 20.243], [8.552, 2.66, 22.742], [3.453, 1.412, 20.835], [10.222, 6.462, 20.933], [10.283, 4.153, 19.832], [1.551, 7.91, 22.744], [10.046, 6.719, 12.949], [1.389, 5.445, 20.359], [3.3, 6.799, 23.03], [6.799, 6.799, 23.031], [1.552, 9.384, 24.13], [3.187, 6.451, 20.913], [8.969, 3.542, 17.371], [4.876, 6.438, 18.709], [5.056, 0.136, 22.544], [10.303, 2.987, 24.552], [8.552, 9.383, 24.13], [6.8, 2.989, 24.553], [1.554, 2.66, 22.74], [1.554, 4.133, 24.129], [8.521, 5.273, 20.365], [3.304, 2.988, 24.554], [6.901, 9.15, 20.639], [3.358, 2.222, 18.909], [6.801, 1.55, 23.029], [8.927, 1.148, 18.792], [6.496, 8.014, 16.818], [8.555, 4.134, 24.129], [5.23, 10.379, 20.495], [7.008, 0.159, 16.964], [8.467, 9.037, 16.632], [10.303, 1.547, 23.028], [5.053, 5.384, 22.543], [5.09, 8.922, 18.961], [7.317, 9.392, 12.399], [5.069, 4.724, 20.363], [3.267, 1.562, 16.847], [1.657, 2.12, 14.62], [6.964, 2.306, 18.246], [3.193, 3.662, 13.188], [1.561, 1.212, 18.92], [6.235, 7.77, 14.307], [4.568, 9.999, 16.894], [7.239, 3.804, 20.12], [3.24, 3.868, 15.627], [9.697, 2.304, 15.149], [9.482, 8.99, 13.125], [3.195, 9.302, 20.625], [6.866, 6.5, 20.822], [4.035, 6.651, 14.651], [10.38, 9.669, 16.792], [4.874, 3.55, 18.256], [4.846, 5.268, 16.612], [4.793, 9.018, 12.226]]}, "structure_after_r2SCAN": {"cell_angstrom": [10.5, 10.5, 30.0], "elements": "O O O O O Si Si O Si Si Si Si O O O O O O Si O O O Si O Si Si O Si Si O O O O O O Si O O O O Si O O O O Si Si Si O O O Si Si Si O O O O O O O Si O O O Si O O Si Si O O Hf O O O Hf Hf O O O O Hf O O Hf O O Hf O Hf O O O Hf O O O O O Hf Hf O O O O O O O Hf O O O O O O O Hf Hf Hf Hf O O O O O Hf O O Hf Hf O O Hf Hf O O Hf Hf O Hf Hf O O O Nd O O Nd Nd O Nd Nd O O Nd Nd O O O O O Nd O", "tags": "00011101110100101100001110110011101000110001010010101100001001111000111112211211212111211122221112222112222221121112112221112222221211211211122111111111111111111111", "positions_angstrom": [[0.65, 7.372, 8.896], [7.923, 1.244, 9.125], [8.606, 9.774, 6.112], [0.992, 2.952, 16.824], [2.711, 10.044, 11.194], [7.475, 7.041, 10.257], [7.054, 9.508, 6.554], [7.289, 5.852, 11.357], [8.14, 2.846, 9.51], [6.14, 4.625, 11.212], [3.577, 5.791, 7.487], [3.327, 8.617, 11.675], [9.646, 9.429, 8.419], [1.666, 3.479, 5.56], [8.949, 7.763, 10.45], [0.365, 2.667, 7.658], [0.323, 4.026, 12.451], [3.433, 7.51, 10.515], [6.63, 6.561, 7.29], [2.725, 1.775, 7.181], [2.504, 6.864, 6.888], [7.392, 6.573, 8.734], [2.308, 2.632, 15.882], [1.022, 1.602, 11.434], [7.106, 0.748, 15.267], [6.426, 0.661, 8.862], [5.822, 0.24, 10.343], [10.234, 2.628, 11.79], [10.016, 9.482, 6.851], [9.395, 3.806, 5.787], [9.505, 2.972, 10.37], [8.379, 8.035, 14.731], [6.883, 5.611, 15.604], [0.58, 0.2, 6.668], [2.738, 4.054, 19.593], [1.262, 1.297, 7.671], [8.175, 3.65, 8.1], [7.003, 2.709, 5.861], [6.892, 3.418, 10.383], [5.077, 5.387, 10.234], [0.353, 3.848, 6.511], [1.536, 0.612, 9.1], [5.041, 6.431, 7.578], [9.772, 4.827, 14.728], [3.737, 4.37, 6.741], [2.485, 7.042, 14.198], [5.783, 1.675, 6.17], [3.136, 2.977, 6.176], [9.371, 1.852, 12.861], [4.432, 2.27, 5.443], [5.847, 10.37, 14.7], [7.929, 3.869, 6.513], [3.521, 5.86, 10.356], [1.371, 0.239, 10.638], [6.676, 9.743, 8.127], [6.801, 7.912, 6.385], [5.627, 1.62, 7.804], [6.175, 0.134, 5.728], [6.332, 8.157, 10.369], [0.434, 5.36, 7.128], [0.163, 8.031, 6.435], [10.146, 8.452, 9.6], [0.266, 9.489, 10.752], [5.38, 4.119, 12.517], [2.462, 8.054, 12.909], [0.928, 6.899, 7.341], [2.892, 5.455, 8.918], [7.207, 5.324, 6.403], [6.136, 9.445, 11.317], [0.121, 5.379, 13.428], [2.761, 5.125, 11.513], [1.725, 5.606, 13.902], [0.956, 8.158, 17.085], [1.607, 0.227, 22.364], [10.352, 8.332, 24.374], [6.872, 1.269, 20.596], [8.702, 10.382, 20.168], [3.355, 1.644, 22.848], [7.239, 2.336, 15.342], [8.377, 9.001, 18.527], [6.856, 0.274, 24.319], [2.817, 8.923, 17.514], [10.353, 6.892, 22.851], [1.582, 7.792, 15.277], [8.595, 0.13, 14.873], [6.806, 7.823, 18.911], [5.103, 8.007, 22.561], [1.686, 6.819, 18.602], [8.642, 5.52, 16.443], [7.964, 6.102, 18.357], [5.104, 9.48, 23.949], [8.615, 5.479, 22.365], [3.354, 0.275, 24.321], [8.601, 8.005, 22.563], [3.442, 7.868, 19.139], [5.034, 1.056, 18.598], [9.707, 7.194, 16.779], [6.85, 8.333, 24.377], [5.104, 2.758, 22.557], [6.855, 5.523, 24.32], [5.104, 4.23, 23.948], [1.509, 10.609, 20.347], [10.388, 1.492, 20.725], [10.357, 5.524, 24.324], [3.354, 5.525, 24.322], [3.355, 8.335, 24.375], [8.615, 0.227, 22.365], [1.606, 5.477, 22.365], [10.356, 0.273, 24.322], [10.444, 2.555, 18.641], [10.512, 9.44, 20.052], [8.604, 2.756, 22.562], [3.519, 1.511, 20.664], [10.28, 6.559, 20.758], [10.348, 4.268, 19.656], [1.603, 8.005, 22.564], [10.119, 6.754, 12.827], [1.453, 5.546, 20.201], [3.352, 6.895, 22.85], [6.852, 6.894, 22.851], [1.604, 9.48, 23.95], [3.26, 6.566, 20.728], [8.97, 3.647, 17.232], [4.924, 6.53, 18.502], [5.109, 0.231, 22.364], [10.356, 3.083, 24.372], [8.604, 9.479, 23.95], [6.852, 3.084, 24.374], [1.607, 2.756, 22.56], [1.606, 4.229, 23.949], [8.576, 5.374, 20.193], [3.356, 3.083, 24.374], [6.948, 9.246, 20.504], [3.431, 2.334, 18.758], [6.853, 1.646, 22.849], [8.973, 1.246, 18.625], [6.454, 8.198, 16.66], [8.607, 4.229, 23.949], [5.281, 10.482, 20.33], [7.079, 0.28, 16.869], [8.542, 9.138, 16.508], [10.355, 1.642, 22.848], [5.105, 5.48, 22.363], [5.142, 9.02, 18.841], [7.334, 9.391, 12.381], [5.128, 4.904, 20.152], [3.28, 1.616, 16.712], [1.69, 2.184, 14.453], [7.017, 2.405, 18.165], [3.162, 3.713, 13.127], [1.609, 1.374, 18.776], [6.211, 7.928, 14.348], [4.689, 10.128, 16.804], [7.274, 3.926, 19.956], [3.28, 3.913, 15.514], [9.7, 2.41, 15.068], [9.466, 8.944, 13.052], [3.19, 9.416, 20.386], [6.899, 6.6, 20.648], [4.016, 6.776, 14.676], [10.43, 9.767, 16.712], [4.967, 3.651, 18.106], [4.857, 5.325, 16.487], [4.813, 9.032, 12.226]]}, "notes_on_the_results": {"known_limit": "Where our DFT code holds a lanthanide's 4f shell in the core, it uses pslibrary's PAW files with an added f projector. That projector was set by agreement with VASP, so a repeat in VASP isn't wholly independent. "}, "run_times": ["melt and quench of 2 cells with the learned potential PET-MAD, 64 runs (164 atoms): 2,869 to 5,592 s each on 4 vCPUs (AMD EPYC, Intel Xeon).", "r²SCAN relaxation in our DFT code, 127 runs (164 atoms): 146 to 1,504 s each on 16 vCPUs (AMD EPYC, Intel Xeon).", "HSE06 single point in our DFT code, 4 runs (164 atoms): 504 to 680 s each on 16 vCPUs (AMD EPYC, Intel Xeon)."]}